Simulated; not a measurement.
{"formula": "Cs2Rb3TlBr6", "space_group": "C2/m", "property": "electric field gradients and quadrupole couplings", "method": {"name": "r²SCAN+rVV10", "program": "dft", "known_error": "In our tests on 74 crystals, 83 quadrupole couplings of various elements lay typically 10% from the measured ones, and within 25% four times in five, though small ones can be far off."}, "notes": ["The gradients are for atoms at rest. Vzz is the tensor's principal value of largest size. A coupling is the size of eQVzz/h, for the isotope's tabulated quadrupole moment Q (Stone, IAEA, INDC(NDS)-0833, 2021). A site's number counts its element's sites in the structure's order.", "Spin–orbit coupling is left out, which can move the gradients at and beside Tl. In our tests it moved some heavy elements' by next to nothing, and Bi's in Bi₂Se₃ by over half.", "We haven't compared a gradient at Tl with measurement, so the known error doesn't cover it.", "The remaining notes are on the crystal's structure and ground state.", "Without spin–orbit coupling, the gap in r²SCAN+rVV10 of a halide of Tl or Pb is typically about 10% too narrow.", "With spin–orbit coupling a gap in r²SCAN+rVV10 is usually too narrow, so it needn't be nearer the real one than the gap without."], "caution": "Some of these results are doubtful; see the notes after them.", "values": {"sites": {"Cs": {"Vzz_1e21_V_per_m2": 1.33, "asymmetry": 0.9, "isotope": "133Cs", "quadrupole_coupling_size_MHz": 0.11, "highest_NQR_line_MHz": 0.022}, "Rb1": {"Vzz_1e21_V_per_m2": -1.84, "asymmetry": 0.3, "isotope": "87Rb", "quadrupole_coupling_size_MHz": 5.93, "highest_NQR_line_MHz": 3.01}, "Rb2": {"Vzz_1e21_V_per_m2": -0.88, "asymmetry": 0.76, "isotope": "87Rb", "quadrupole_coupling_size_MHz": 2.84, "highest_NQR_line_MHz": 1.55}, "Tl": {"Vzz_1e21_V_per_m2": 1.59, "asymmetry": 0.95}, "Br1": {"Vzz_1e21_V_per_m2": -0.49, "asymmetry": 0.85, "Vzz_axis": "at 69° to its shortest bond (to Rb)", "isotope": "79Br", "quadrupole_coupling_size_MHz": 3.66, "highest_NQR_line_MHz": 2.04}, "Br2": {"Vzz_1e21_V_per_m2": 4.28, "asymmetry": 0.03, "Vzz_axis": "along its bonds to Rb and Tl", "isotope": "79Br", "quadrupole_coupling_size_MHz": 32.0, "highest_NQR_line_MHz": 16.0}, "Br3": {"Vzz_1e21_V_per_m2": -4.39, "asymmetry": 0.07, "Vzz_axis": "along its bonds to Cs and Rb", "isotope": "79Br", "quadrupole_coupling_size_MHz": 32.8, "highest_NQR_line_MHz": 16.4}}}, "structure": {"cell": {"a": 21.387, "b": 4.888, "c": 9.837, "beta": 103.69}, "sites": [["Cs", "4i", 0.3352, 0, 0.1695], ["Rb", "2a", 0, 0, 0], ["Rb", "4i", 0.3322, 0, 0.6638], ["Tl", "2c", 0, 0, 0.5], ["Br", "4i", 0.1632, 0, 0.0936], ["Br", "4i", 0.1634, 0, 0.5704], ["Br", "4i", 0.4953, 0, 0.7405]], "relaxed_in": "r²SCAN+rVV10", "starting_structure": "a calculated one from the Alexandria database"}, "ground_state": {"method": "r²SCAN+rVV10", "program": "dft", "energy_above_hull_meV_per_atom": 30, "magnetic_order": "none"}, "notes_on_the_results": {"notes": ["By Löwdin's projections, Br1's p orbital along the axis of Vzz holds 1.87 electrons, and the two across it 1.87 each on average; Br2's p orbital along the axis of Vzz holds 1.85 electrons, and the two across it 1.87 each on average; Br3's p orbital along the axis of Vzz holds 1.88 electrons, and the two across it 1.86 each on average. These counts move charge from anions to cations, so they compare only between sites with like neighbours, and to about 0.03 electron. In our tests an imbalance of under 0.2 electron followed the gradient poorly.", "Where the asymmetry is near 1, Vzz's sign and axis say little."]}, "run_times": {"this_property": ["r²SCAN+rVV10 single point with electric field gradients (12 atoms, 96 k-points): 6 s on 16 vCPUs (AMD EPYC).", "r²SCAN+rVV10 single point (12 atoms, 96 k-points): 17 s on 16 vCPUs (Intel Xeon).", "Together these used 6.1 vCPU-minutes."]}}